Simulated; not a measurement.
{"formula": "Na2TiO3", "space_group": "C2/c", "property": "band gap under pressure", "method": {"name": "r²SCAN, from cells of slightly less and more volume with the shape and atoms relaxed, at 0 K", "program": "dft", "known_error": "In our tests of r²SCAN on nine mostly stiff crystals without moments, the gap's dE/d ln V was on average 1.0 eV from the measured one and its dE/dP 7 meV per GPa, though a soft crystal's error per GPa can be many times that."}, "notes": ["The remaining notes are on the crystal's structure and ground state.", "In a wide-gap oxide of Ti, V, Nb, Ta, Mo or W, the gap in r²SCAN is typically 0 to 15% below the measured edge of absorption, by our tests."], "caution": "Some of these results are doubtful; see the notes after them.", "values": {"gap_slope_with_pressure_meV_per_GPa": 9.4, "gap_slope_with_log_volume_eV": -0.71, "least_direct_gap_slope_with_log_volume_eV": -0.95, "hydrostatic_bulk_modulus_GPa": 75.4}, "structure": {"cell": {"a": 9.891, "b": 6.445, "c": 5.531, "beta": 115.64}, "sites": [["Na", "8f", 0.1651, 0.0828, 0.0637], ["Ti", "4e", 0, 0.4161, 0.25], ["O", "4e", 0, 0.1415, 0.25], ["O", "8f", 0.1364, 0.4483, 0.065]], "relaxed_in": "r²SCAN", "starting_structure": "a calculated one from the Materials Cloud three-dimensional crystals database, as copied in the data set Massive Atomic Diversity"}, "ground_state": {"method": "r²SCAN", "program": "dft", "energy_above_hull_meV_per_atom": 0, "band_gap_eV": 4.15, "magnetic_order": "none"}, "notes_on_the_results": {"notes": ["With 2% less and more volume (steps of 0.02 in ln V), and the shape and atoms relaxed, the pressure changes by +1.58 and −1.43 GPa, which is a bulk modulus of 75.4 GPa. Each 1% of volume changes a by 0.32%, b by 0.41% and c by 0.21%, and the angles too.", "The r²SCAN gap changes by +14 meV when squeezed and by −15 meV when stretched, so dE/d ln V is −0.71 eV and dE/dP is 9.4 meV per GPa.", "The least direct gap changes by +18 meV when squeezed and by −20 meV when stretched, so its dE/d ln V is −0.95 eV and its dE/dP is 12.6 meV per GPa.", "A slope of under 1 eV in the volume is within the method's error, so even its sign is unsure."]}, "run_times": {"this_property": ["r²SCAN relaxation in a fixed cell, 7 runs (12 atoms, 252 k-points): from 7 s (2 steps) to 20 s (5 steps) on 16 vCPUs (AMD EPYC), summing to 1.7 min.", "r²SCAN single point with band energies, 3 runs (12 atoms, 60 k-points): from 12 s (bands at 67 k-points) to 13 s (bands at 72 k-points) on 4 vCPUs (AMD EPYC), summing to 37 s.", "Together these used 29 vCPU-minutes."]}}